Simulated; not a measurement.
{"material": "amorphous Zr₀.₆Si₀.₄O₁.₇₁N₀.₁₉ on GaN", "family": "amorphous insulators on GaN and silicon carbide", "design": {"channel": "GaN", "host": "Zr", "guest": "Si", "share": 0.4, "nitrogen": 0.1}, "what": "one cell of amorphous Zr₀.₆Si₀.₄O₁.₇₁N₀.₁₉", "formula": "Zr21N6O61Si14", "method": "Quenched from the melt with the learned potential PET-MAD, which also gave the vibrations, and relaxed with its cell in r²SCAN (our DFT code). The gap with vibrations is from one snapshot, so its difference from the gap at rest is noisy. A gap is at Γ. It passes over one filled level for every 20 anions, and up to as many empty ones that are spread over fewer than ten atoms. The optical permittivity is from r²SCAN in VASP.", "check_against_measurements": {"summary": "Barriers for holes were compared with 18 photoemission values from three groups, mostly of simple oxides on GaN. A change of insulator within one group's values was 0.63 eV off, against 1.03 eV for predicting no change, but among the metal oxides alone it was hardly better than predicting no change. Barriers for electrons failed the same check (1.6 eV off, no better than no change), and oxynitrides, the interface's own dipole and the other properties are unchecked.", "properties": {"barrier for holes": {"bar": "missed, with an error in a change of 0.63 eV, where 0.5 was allowed and predicting no change gives 1.03", "least_change_taken_as_resolved": "0.65 eV"}}, "failed": {"barrier for electrons": "an error in a change of 1.63 eV, against a bar of 0.50 and 1.60 for predicting no change"}}, "known_limit": "Against 12 measured cases on GaN and SiC, ten of this method's conduction edges were within about 0.8 eV, as often high as low. MgO's was about 3 eV too low, and that of an oxide of Al and Ti 1.5 eV too high. So a change in the barrier for electrons between insulators was no better than predicting none.", "caveats": ["By our own rule, a cell is partly crystallised if its cations' strongest Bragg peak is over half a perfect crystal's. Glassy ones have 0.15 to 0.4 of it, and some lie between.", "The hybrid's gaps of these glasses can miss those of real films by about 2 eV either way. Silica's is 9.9 eV against a measured 8.9 (Afanas'ev and Stesmans, 2000), and MgO's barriers on GaN are 2.3 eV for holes and 0.1 for electrons, against a measured 1.2 and 2.8 (Supardan and colleagues, 2019)."], "quench_ps": 13.8, "partly_crystallised": false, "density_g_cm3": 4.12, "optical_permittivity_zz": 3.688, "gap_ev": {"r2scan": 3.815, "hse06": 4.91, "dielectric_dependent_pbe0": 5.871, "dielectric_dependent_pbe0_with_vibrations": 5.844}, "cations": {"Si": {"anions_around": 4.071, "median_bond_angstrom": 1.645}, "Zr": {"anions_around": 6.381, "median_bond_angstrom": 2.137}}, "largest_force_left_ev_angstrom": 0.034, "structure_from_learned_potential": {"lattice_angstrom": [[11.148, 0.0, 0.0], [0.0, 11.148, 0.0], [0.0, 0.0, 11.148]], "sites_fractional": [["Si", 0.0334, 0.7632, 0.223], ["O", 0.4263, 0.6094, 0.7619], ["Zr", 0.9414, 0.0826, 0.1993], ["O", 0.338, 0.2646, 0.5684], ["Zr", 0.3471, 0.1972, 0.2193], ["O", 0.7881, 0.8463, 0.9884], ["O", 0.5599, 0.1287, 0.6098], ["Zr", 0.7129, 0.0697, 0.5322], ["O", 0.3062, 0.5055, 0.5964], ["O", 0.4546, 0.391, 0.8799], ["O", 0.9505, 0.4577, 0.2796], ["Si", 0.6389, 0.546, 0.9915], ["O", 0.6581, 0.1979, 0.1603], ["O", 0.8079, 0.6836, 0.8084], ["O", 0.5377, 0.4904, 0.0825], ["Zr", 0.2922, 0.7042, 0.3884], ["Zr", 0.6281, 0.8486, 0.9375], ["Zr", 0.5199, 0.5711, 0.603], ["Si", 0.0692, 0.9314, 0.8213], ["Si", 0.561, 0.11, 0.0981], ["O", 0.5675, 0.6647, 0.9415], ["O", 0.5234, 0.4694, 0.4539], ["O", 0.37, 0.1675, 0.7978], ["O", 0.8344, 0.3837, 0.4728], ["Zr", 0.9, 0.7101, 0.9593], ["O", 0.1081, 0.6074, 0.7204], ["O", 0.635, 0.9372, 0.7698], ["O", 0.3459, 0.587, 0.126], ["O", 0.5595, 0.3899, 0.6683], ["Si", 0.5825, 0.3634, 0.8125], ["O", 0.1605, 0.2166, 0.8816], ["Zr", 0.4643, 0.4994, 0.2673], ["Zr", 0.7996, 0.8437, 0.3629], ["Si", 0.1163, 0.1587, 0.4261], ["O", 0.4037, 0.708, 0.5326], ["O", 0.6538, 0.2061, 0.4056], ["O", 0.6892, 0.6111, 0.6236], ["Si", 0.2763, 0.7147, 0.1156], ["Si", 0.9264, 0.3424, 0.3666], ["O", 0.2134, 0.8995, 0.3849], ["Zr", 0.9267, 0.3242, 0.6182], ["O", 0.3227, 0.8358, 0.7403], ["N", 0.0393, 0.2841, 0.4515], ["Si", 0.0164, 0.1792, 0.9019], ["O", 0.0439, 0.0565, 0.3516], ["O", 0.6694, 0.4604, 0.877], ["N", 0.1537, 0.7226, 0.5227], ["O", 0.0015, 0.0618, 0.8158], ["Zr", 0.511, 0.2893, 0.5082], ["Zr", 0.3161, 0.289, 0.9481], ["O", 0.8217, 0.1726, 0.6131], ["O", 0.915, 0.6837, 0.5894], ["N", 0.3271, 0.8261, 0.2099], ["O", 0.8288, 0.9553, 0.2265], ["O", 0.9228, 0.7025, 0.1567], ["Zr", 0.2151, 0.4054, 0.4868], ["O", 0.7624, 0.579, 0.0571], ["O", 0.9512, 0.2929, 0.8417], ["O", 0.4377, 0.937, 0.9157], ["Zr", 0.3886, 0.5677, 0.9398], ["Si", 0.8224, 0.6088, 0.6849], ["O", 0.4908, 0.0443, 0.2114], ["N", 0.9003, 0.48, 0.7085], ["O", 0.621, 0.0389, 0.9887], ["O", 0.2406, 0.4589, 0.9036], ["O", 0.4501, 0.3092, 0.3233], ["O", 0.5952, 0.8272, 0.1254], ["O", 0.6274, 0.2299, 0.8322], ["Zr", 0.8086, 0.5529, 0.233], ["O", 0.1454, 0.0818, 0.5515], ["Si", 0.049, 0.6253, 0.5832], ["Si", 0.7109, 0.2649, 0.2775], ["O", 0.9879, 0.7893, 0.3592], ["Si", 0.2159, 0.9294, 0.2397], ["N", 0.8605, 0.2315, 0.2798], ["Zr", 0.5161, 0.8591, 0.2638], ["O", 0.0201, 0.8268, 0.9042], ["O", 0.2371, 0.0591, 0.1874], ["O", 0.2359, 0.2154, 0.3672], ["Zr", 0.2758, 0.6796, 0.6738], ["O", 0.8656, 0.9413, 0.5027], ["O", 0.2019, 0.9664, 0.8765], ["Zr", 0.2266, 0.1819, 0.6909], ["O", 0.0831, 0.8951, 0.1759], ["O", 0.2733, 0.3182, 0.1181], ["O", 0.0723, 0.8903, 0.6824], ["N", 0.2886, 0.7405, 0.9655], ["O", 0.9859, 0.1454, 0.0381], ["O", 0.1538, 0.6813, 0.2038], ["O", 0.1232, 0.3242, 0.6697], ["Si", 0.3143, 0.8697, 0.8815], ["O", 0.7442, 0.6748, 0.3374], ["O", 0.6383, 0.9218, 0.4009], ["Zr", 0.5379, 0.0766, 0.8099], ["O", 0.2937, 0.5198, 0.3539], ["O", 0.4775, 0.6745, 0.3124], ["O", 0.9962, 0.553, 0.9601], ["Zr", 0.0506, 0.4579, 0.8331], ["O", 0.0638, 0.5034, 0.5081], ["O", 0.4481, 0.1891, 0.0461], ["Zr", 0.06, 0.8988, 0.5066], ["O", 0.6874, 0.4107, 0.2629]]}, "structure_after_r2scan": {"lattice_angstrom": [[11.256, 0.02, 0.241], [0.02, 11.075, 0.492], [0.241, 0.492, 10.919]], "sites_fractional": [["Si", 0.0243, 0.7697, 0.217], ["O", 0.4332, 0.6129, 0.7452], ["Zr", 0.9324, 0.068, 0.2189], ["O", 0.3384, 0.2558, 0.5732], ["Zr", 0.356, 0.191, 0.232], ["O", 0.8032, 0.8564, 0.9737], ["O", 0.5585, 0.1443, 0.6307], ["Zr", 0.7293, 0.0639, 0.5913], ["O", 0.299, 0.4994, 0.5978], ["O", 0.4578, 0.4015, 0.8831], ["O", 0.953, 0.4481, 0.2681], ["Si", 0.6428, 0.5593, 0.982], ["O", 0.6653, 0.1871, 0.1657], ["O", 0.8095, 0.6998, 0.8046], ["O", 0.5361, 0.5004, 0.075], ["Zr", 0.277, 0.6971, 0.3785], ["Zr", 0.6443, 0.8569, 0.9299], ["Zr", 0.5265, 0.5835, 0.5825], ["Si", 0.0747, 0.9355, 0.8177], ["Si", 0.5669, 0.1099, 0.1024], ["O", 0.5715, 0.6783, 0.9218], ["O", 0.5193, 0.4742, 0.4439], ["O", 0.3673, 0.18, 0.8146], ["O", 0.8376, 0.3809, 0.4754], ["Zr", 0.9086, 0.714, 0.9545], ["O", 0.1068, 0.6037, 0.7329], ["O", 0.6677, 0.9761, 0.7575], ["O", 0.3368, 0.5919, 0.117], ["O", 0.5656, 0.4053, 0.6649], ["Si", 0.5864, 0.3794, 0.813], ["O", 0.1493, 0.2356, 0.9111], ["Zr", 0.4475, 0.4917, 0.2572], ["Zr", 0.7813, 0.821, 0.3937], ["Si", 0.1151, 0.1479, 0.4402], ["O", 0.3933, 0.7055, 0.5115], ["O", 0.6526, 0.1991, 0.4185], ["O", 0.6929, 0.6348, 0.615], ["Si", 0.2699, 0.7227, 0.1002], ["Si", 0.927, 0.3316, 0.3675], ["O", 0.2059, 0.8892, 0.3764], ["Zr", 0.9349, 0.334, 0.6233], ["O", 0.3235, 0.8338, 0.7054], ["N", 0.0394, 0.2762, 0.4563], ["Si", 0.0108, 0.182, 0.9108], ["O", 0.0408, 0.0477, 0.3726], ["O", 0.6735, 0.4757, 0.8687], ["N", 0.1442, 0.7077, 0.523], ["O", 0.0216, 0.0746, 0.8165], ["Zr", 0.514, 0.2919, 0.5102], ["Zr", 0.3168, 0.2961, 0.9551], ["O", 0.8354, 0.1771, 0.642], ["O", 0.9189, 0.7065, 0.5792], ["N", 0.3197, 0.8291, 0.191], ["O", 0.8146, 0.9447, 0.2488], ["O", 0.9216, 0.7064, 0.1497], ["Zr", 0.2148, 0.3941, 0.495], ["O", 0.7592, 0.5917, 0.0506], ["O", 0.9449, 0.2983, 0.8436], ["O", 0.4479, 0.933, 0.8747], ["Zr", 0.3974, 0.576, 0.935], ["Si", 0.8202, 0.6288, 0.6822], ["O", 0.491, 0.0371, 0.2196], ["N", 0.9153, 0.5068, 0.6958], ["O", 0.6172, 0.0361, 0.991], ["O", 0.2442, 0.4668, 0.9031], ["O", 0.4526, 0.3039, 0.3297], ["O", 0.599, 0.8168, 0.1117], ["O", 0.6309, 0.2451, 0.844], ["Zr", 0.8096, 0.545, 0.2309], ["O", 0.1525, 0.0735, 0.5689], ["Si", 0.0323, 0.6038, 0.5995], ["Si", 0.7137, 0.2529, 0.283], ["O", 0.977, 0.7862, 0.3559], ["Si", 0.2125, 0.9329, 0.2281], ["N", 0.8617, 0.2204, 0.2921], ["Zr", 0.511, 0.8429, 0.2537], ["O", 0.0415, 0.8346, 0.9262], ["O", 0.2381, 0.0694, 0.1786], ["O", 0.2357, 0.2036, 0.372], ["Zr", 0.2722, 0.6693, 0.6673], ["O", 0.8415, 0.9366, 0.5177], ["O", 0.2164, 0.9774, 0.833], ["Zr", 0.2249, 0.1657, 0.7068], ["O", 0.0768, 0.9084, 0.1729], ["O", 0.3047, 0.3352, 0.1302], ["O", 0.0492, 0.8829, 0.69], ["N", 0.291, 0.7464, 0.9444], ["O", 0.963, 0.1324, 0.0442], ["O", 0.145, 0.6891, 0.192], ["O", 0.1246, 0.3115, 0.6756], ["Si", 0.3248, 0.8703, 0.8439], ["O", 0.7523, 0.6519, 0.348], ["O", 0.6117, 0.8603, 0.3998], ["Zr", 0.5363, 0.0996, 0.8159], ["O", 0.2814, 0.5111, 0.3494], ["O", 0.4638, 0.6635, 0.2951], ["O", 0.9889, 0.5438, 0.9677], ["Zr", 0.0607, 0.4515, 0.8507], ["O", 0.0613, 0.4914, 0.516], ["O", 0.4565, 0.1914, 0.0473], ["Zr", 0.0486, 0.8757, 0.5083], ["O", 0.6936, 0.3998, 0.2555]]}, "run_times": ["r²SCAN and HSE06 on the channel's crystal in our DFT code (4 atoms): 11 s on 16 vCPUs (Intel Xeon).", "melt, quench and vibrations of the glass with PET-MAD, 6 runs (102 atoms): 2,587 to 2,703 s each on 4 vCPUs (AMD EPYC).", "r²SCAN relaxation of the glass in our DFT code, 6 runs (102 atoms): 166 to 780 s each on 16 vCPUs (AMD EPYC, Intel Xeon).", "levels of the glass in our DFT code, once with HSE06 and twice with dielectric-dependent PBE0, 6 runs (102 atoms): 200 to 334 s each on 16 vCPUs (AMD EPYC, Intel Xeon).", "melt and quench of the insulator on the channel with PET-MAD, 10 runs (293 atoms): 1,430 to 2,795 s each on 16 vCPUs (AMD EPYC, Intel Xeon).", "r²SCAN relaxation of the stack in our DFT code, 10 runs (383 atoms): 269 to 546 s each on 16 vCPUs (AMD EPYC, Intel Xeon)."]}